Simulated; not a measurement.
{"formula": "La2Fe2P2N", "space_group": "C2/m", "property": "magnetic ordering temperature, exchange couplings and magnons", "method": {"name": "r²SCAN linear response, with a classical Monte Carlo", "program": "The DFT code and UppASD 6.0.2"}, "notes": ["The spins are turned slightly, with all the electrons free to relax, and the energy is mapped on E = −Σ J e·e over pairs of unit vectors, so a positive J favours parallel spins.", "The model leaves out anisotropy, which can hold a collinear order against a small gain.", "The Curie–Weiss temperature is much rougher than an ordering temperature, and can have the wrong sign where couplings compete.", "A coupling's neighbours are the number of such pairs that an atom of its first site has, on average.", "The remaining notes are on the crystal's structure and ground state.", "r²SCAN can give a metal moments that are too large, or that the real one lacks, and can choose the wrong order.", "r²SCAN puts the magnetic metals Cr, Fe and Co too low in energy beside many of their compounds, so this crystal's energy above the hull may be too high."], "caution": "Some of these results are doubtful; see the notes after them.", "structure": {"cell": {"a": 11.055, "b": 3.824, "c": 6.931, "beta": 123.29}, "sites": [["La", "4i", 0.4452, 0, 0.7002], ["Fe", "4i", 0.1928, 0, 0.0783], ["P", "4i", 0.1858, 0, 0.7311], ["N", "2a", 0, 0, 0]], "relaxed_in": "r²SCAN", "starting_structure": "a calculated one, made by putting other elements into a structure from the Materials Project or the Crystallography Open Database and relaxing it with the learned potential PET-OMat"}, "values": {"neel_temperature_K": null, "mean_field_temperature_K": null, "curie_weiss_temperature_K": -296, "model_keeps_the_order": false, "magnon_bandwidth_meV": null, "mean_spins_with_what_they_induce_μB": {"Fe": 2.63}, "chief_couplings": [{"pair": "Fe–Fe", "distance_Å": 2.82, "neighbours": 1, "spins": "opposed", "J_meV": 29.5}, {"pair": "Fe–Fe", "distance_Å": 2.82, "neighbours": 1, "spins": "parallel", "J_meV": 21.7}, {"pair": "Fe–Fe", "distance_Å": 3.78, "neighbours": 1, "spins": "opposed", "J_meV": -121.0}, {"pair": "Fe–Fe", "distance_Å": 3.82, "neighbours": 2, "spins": "opposed", "J_meV": -49.1}, {"pair": "Fe–Fe", "distance_Å": 5.6, "neighbours": 1, "spins": "parallel", "J_meV": 18.9}, {"pair": "Fe–Fe", "distance_Å": 5.6, "neighbours": 1, "spins": "opposed", "J_meV": 4.4}, {"pair": "Fe–Fe", "distance_Å": 5.85, "neighbours": 2, "spins": "opposed", "J_meV": 4.0}, {"pair": "Fe–Fe", "distance_Å": 5.85, "neighbours": 2, "spins": "parallel", "J_meV": -1.5}, {"pair": "Fe–Fe", "distance_Å": 6.1, "neighbours": 1, "spins": "parallel", "J_meV": -8.8}, {"pair": "Fe–Fe", "distance_Å": 6.1, "neighbours": 1, "spins": "opposed", "J_meV": -5.5}, {"pair": "Fe–Fe", "distance_Å": 7.44, "neighbours": 1, "spins": "parallel", "J_meV": 11.2}]}, "ground_state": {"method": "r²SCAN", "program": "dft", "energy_above_hull_meV_per_atom": 67, "magnetic_order": "antiferromagnetic"}, "notes_on_the_results": {"notes": ["With all its spins parallel, the crystal lies 58 meV per spin above this order in r²SCAN, which is far less than in the model. So its spins don't follow the model, and none of these values can be relied on.", "In this calculation it is a metal.", "All of one atom's couplings add up to: Fe +211 meV. In such a sum each counts as positive where it favours this order. The model fades them out between 12 and 24 Å, and each sum is of the faded ones, though the chief couplings are given whole. Pairs that the crystal's symmetry relates have different couplings in this order, which no Heisenberg model on a rigid lattice would give. One cause may be that the order strains the cell, so that the pairs' lengths differ from those listed by up to 0.04 Å. The couplings are therefore averaged, and then add up to: Fe +223 meV. In the model, parallel spins lie 150 meV per spin above this order, with the structure held.", "Cooled in UppASD, the model ends in a spiral or canted state, 8.1 meV per spin below this order. That gain is 6.8% of the cooled state's energy. In that state the Fe–Fe pairs at 2.82 Å that are opposed in this order have a mean cosine of +0.30, and the Fe–Fe pairs at 7.44 Å that are parallel in this order have a mean cosine of −1.00. That is for the averaged couplings. With those that were calculated, a small turn lowers this order's energy markedly, so a canted state or another order may lie lower.", "In a classical Monte Carlo (UppASD) the cooled state orders at 365 K, against 920 K in mean field. Since that state isn't the collinear order that was calculated, neither of its temperatures is given as a value. Couplings from small turns may not hold so far from the calculated order, so they suggest only that turning some spins would lower it.", "The response is on a k-mesh of 384 points, with a smearing of 0.1 eV.", "A metal's distant couplings converge slowly. In our test on 142 metals of up to 16 atoms, by the force theorem, a k-mesh 1.5 times as fine, with the couplings faded out by 36 Å, changed the mean-field temperature by a median 1%. It changed those stiffnesses and magnon speeds that we would give as values by a median 3%, and one in ten by over 14%, and it reversed the order's stability against small turns in 9 of the metals.", "The remaining notes are on the crystal's structure and ground state.", "In its magnetic order, a distortion strains the crystal by up to 0.6% and shifts atoms by up to 0.02 Å, which is averaged out in the structure that is given."]}, "run_times": {"this_property": ["r²SCAN single point (14 atoms, 80 k-points, spin-polarised, light settings): 10 s on 16 vCPUs (Intel Xeon).", "r²SCAN single point with exchange couplings (14 atoms, 384 k-points, spin-polarised): 12 min on 16 vCPUs (Intel Xeon).", "UppASD, classical Heisenberg Monte Carlo temperature scan with the model's ground state (4 spins and 1,872 couplings per cell, supercells of some thousands of spins): 7.5 min on 2 vCPUs (Intel Xeon).", "Together these used 3.6 vCPU-hours."]}}